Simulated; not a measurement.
{"formula": "BaNd2MnS5", "space_group": "I4/mcm", "property": "electronic permittivity and Born charges", "method": {"name": "HSE06 perturbation theory, with the ions held, on the structure from r²SCAN, in its magnetic order", "program": "our DFT code", "known_error": "In our tests of HSE06 on 15 magnetic insulators, beside four in which it gave no value or didn't finish, the electronic permittivity was typically 6% from the measured one, and no crystal's mean error was much over 10%, except in two compounds of Eu, whose values were 20 and 51% too high, but no tested crystal had 4f in the core."}, "notes": ["The structure's stability wasn't tested in HSE06.", "The remaining notes are on the crystal's structure and ground state.", "Nd is calculated as trivalent, with its 4f electrons held in the core, so their moment and levels are left out. Its PAW file is pslibrary's, regenerated with an added f projector that was set by agreement with VASP.", "r²SCAN can choose the wrong magnetic order, or give one to a crystal that really has none."], "caution": "Some of these results are doubtful; see the notes after them.", "structure": {"cell": {"a": 7.911, "c": 13.772}, "sites": [["Ba", "4a", 0, 0, 0.25], ["Nd", "8h", 0.1618, 0.6618, 0], ["Mn", "4b", 0, 0.5, 0.25], ["S", "4c", 0, 0, 0], ["S", "16l", 0.1509, 0.6509, 0.3668]], "relaxed_in": "r²SCAN", "starting_structure": "a measured one from the Crystallography Open Database"}, "values": {"electronic_permittivity": null, "refractive_index": null, "principal_refractive_indices": null, "birefringence": null, "reflectance_below_the_gap": null, "electronic_polarisability_Å3_per_formula_unit": null, "electronic_permittivity_tensor": null, "born_charges_e": null}, "ground_state": {"method": "r²SCAN", "program": "our DFT code", "energy_above_hull_meV_per_atom": 8, "magnetic_order_without_4f_moments": "antiferromagnetic"}, "notes_on_the_results": {"notes": ["The numbers that follow are only as calculated, and are too unsure to count as results. The response to a field didn't converge with the k-points of our usual mesh, and a run on a finer one gave no result.", "Electronic permittivity ε∞, with the ions held: 6.15 in the plane of a and b and 6.11 along c, with a mean of 6.14. Well below the gap and above the vibrations, the mean gives a refractive index of 2.478, and the birefringence is 0.008, with the lower index for a field along c.", "Born charges in e, as means over directions: Ba +2.90 (principal values +2.70, +2.70 and +3.30), Nd +4.05 (principal values +3.38, +4.17 and +4.60), Mn +1.95 (principal values +1.43, +1.43 and +3.00), S1 −2.79 (principal values −3.25, −3.25 and −1.85), S2 −2.54 (principal values −3.12, −2.36 and −2.14).", "Where the gap without exact exchange is narrow or closed, as it is here, HSE06's electronic permittivity can be far off.", "The remaining notes are on the crystal's structure and ground state.", "Without a U, the gap in r²SCAN of a compound with moments on an open d shell can be several times too narrow."]}, "run_times": {"this_property": ["Our DFT code, HSE06 single point (18 atoms, 16 k-points, spin-polarised): 3.0 min on 16 vCPUs (AMD EPYC).", "Our DFT code, HSE06 DFPT permittivity and Born charges with their ground state (18 atoms, 16 k-points, spin-polarised): 28 min on 32 vCPUs (AMD EPYC).", "Our DFT code, PBEsol+U single point, 2 runs (18 atoms, spin-polarised): 15 s (3×3×3 k-mesh) and 61 s (5×5×5 k-mesh) on 4 vCPUs (AMD EPYC).", "Our DFT code, PBEsol+U single point with band energies, 3 runs (18 atoms, 5×5×5 k-mesh, spin-polarised): from 28 s (bands at 21 k-points) to 36 s (bands at 41 k-points) on 16 vCPUs (AMD EPYC), summing to 97 s.", "Our DFT code, HSE06 DFPT permittivity and Born charges with their ground state, unfinished (18 atoms, 75 k-points, spin-polarised): 10 h on 32 vCPUs (AMD EPYC).", "Together these used 337 vCPU-hours."]}}